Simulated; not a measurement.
{"formula": "ZnVO3F", "space_group": "P2_1/m", "property": "band gap", "method": {"name": "HSE06, without phonons or spin–orbit coupling, but for the values that name the coupling", "program": "dft"}, "notes": ["HSE06's band edges were sought on its k-mesh, at points where the ground state's bands lie at or near their edges, and where its own levels pointed to a narrower gap. So a place that symmetry doesn't fix is usually taken from those bands, and is only rough.", "Coordinates of k are in the reciprocal axes of the conventional cell."], "values": {"band_gap_eV": 4.04, "gap_type": "indirect", "valence_top_at": "near k = (0, 0.28, 0)", "conduction_bottom_at": "zone-boundary point k = (0.5, 0, −0.5)", "least_direct_gap_eV": 4.13, "least_direct_gap_at": "near k = (0.62, 0, −0.35)", "band_gap_with_spin_orbit_eV": 4.04}, "structure": {"cell": {"a": 6.295, "b": 3.408, "c": 6.534, "beta": 111.3}, "sites": [["Zn", "2e", 0.1566, 0.25, 0.2056], ["V", "2e", 0.3214, 0.25, 0.7804], ["O", "2e", 0.0958, 0.25, 0.8798], ["O", "2e", 0.1893, 0.25, 0.5165], ["O", "2e", 0.5835, 0.25, 0.147], ["F", "2e", 0.6437, 0.25, 0.7385]], "relaxed_in": "r²SCAN", "starting_structure": "a calculated one from the Open Quantum Materials Database"}, "ground_state": {"method": "r²SCAN", "program": "dft", "energy_above_hull_meV_per_atom": 15, "band_gap_eV": 2.79, "magnetic_order": "none"}, "notes_on_the_results": {"notes": ["Spin–orbit coupling doesn't change the gap in r²SCAN on this structure, and so is taken not to change HSE06's.", "The remaining notes are on the crystal's structure and ground state.", "The crystal's relaxation began in space group P-1 with 12 atoms in the primitive cell, and ended within 0.03 Å of the higher symmetry of space group P2_1/m."], "on_the_method": {"known_error": "In our tests on 35 oxides of early transition metals to which it gave over 4 eV, HSE06's gap was always wider than the measured one, mostly an edge of absorption, by 1.0 eV on average."}}, "run_times": {"this_property": ["HSE06 single point with band energies (12 atoms, 84 k-points, bands at 15 k-points): 24 s on 16 vCPUs (AMD EPYC).", "r²SCAN+SOC single point with band energies (12 atoms, 80 k-points, with a search for the band edges over many further k-points): 10 s on 16 vCPUs (AMD EPYC).", "Together these used 9.1 vCPU-minutes.", "Of these, the runs added for a study of the band edges with spin–orbit coupling (methods run: r²SCAN+SOC) used 2.7 vCPU-minutes.", "A calculation may also rest on runs that weren't added for it."]}}